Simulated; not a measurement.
{"formula": "V2B3", "space_group": "Cmcm", "property": "core-level shift in X-ray photoemission", "of": {"line": "B 1s", "reference": "ZrB₂, in space group 191"}, "method": {"name": "r²SCAN without spin–orbit coupling, with a core electron lifted to the Fermi level on one atom in a supercell of 90 atoms, and the valence electrons relaxed (ΔSCF). Our own script subtracts the reference crystal's result", "program": "VASP 6.6.1", "known_error": "In our tests on 43 lines of metals it missed the measured shifts by 0.3 eV on average, and Pd's and Pt's in intermetallics were about 0.6 too high."}, "notes": ["The sites of B are numbered as the structure lists them, and a value without a site is the mean over its atoms.", "A positive shift is a higher binding energy than the reference's. The initial-state part is from the level's depth in the ground state, and the screening part is positive where the hole is screened less well than in the reference. Satellites, vibrations and surfaces are left out.", "The level's depth is from the crystal's own cell, and the screening part from two runs of the supercell with the same settings, with the hole and without. There the hole's atom is a species of its own, and the others may have softer PAW files.", "The reference was calculated at its measured structure."], "structure": {"cell": {"a": 3.022, "b": 18.337, "c": 2.97}, "sites": [["V", "4c", 0, 0.0706, 0.25], ["V", "4c", 0, 0.7949, 0.25], ["B", "4c", 0, 0.3823, 0.25], ["B", "4c", 0, 0.4764, 0.25], ["B", "4c", 0, 0.669, 0.25]], "relaxed_in": "r²SCAN", "starting_structure": "a measured one from the Crystallography Open Database"}, "values": {"binding_energy_from_the_fermi_level_eV": 187.84, "binding_energy_shift_eV": -0.06, "initial_state_part_eV": -0.02, "screening_part_eV": -0.05, "binding_energy_from_the_fermi_level_by_site_eV": {"B1": 187.89, "B2": 188.04, "B3": 187.58}, "binding_energy_shift_by_site_eV": {"B1": -0.01, "B2": 0.14, "B3": -0.32}, "initial_state_part_by_site_eV": {"B1": 0.01, "B2": 0.16, "B3": -0.22}, "screening_part_by_site_eV": {"B1": -0.02, "B2": -0.02, "B3": -0.1}, "counted_from": "the Fermi level", "reference_counted_from": "the Fermi level"}, "ground_state": {"method": "r²SCAN", "program": "our DFT code", "energy_above_hull_meV_per_atom": 0, "magnetic_order": "none"}, "run_times": {"this_property": ["VASP, r²SCAN ground state with its core levels, 2 runs: 29 s (3 atoms, 8,379 k-points) and 71 s (10 atoms, 1,056 k-points) on 16 vCPUs (AMD EPYC).", "VASP, r²SCAN ΔSCF core-level binding energy from a ground state and a core-hole run, 4 runs: from 12 min (81 atoms, 48 k-points) to 20 min (90 atoms, 36 k-points) on 16 vCPUs (AMD EPYC), summing to 64 min.", "Together these used 17 vCPU-hours.", "Its runs, timed or not, include those on its reference."]}}